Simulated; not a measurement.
{"property": "adsorption energy", "adsorbate": "tBuCOOH", "adsorbate_name": "pivalic acid", "adsorbate_formula": "C5H10O2", "surface": "bare Cu(111)", "series": ["Adsorption of the carboxylic acids, RCOOH, on bare Cu(111), changing the group R", "Adsorption of tBuCOOH on the close-packed faces of bare metals, changing the metal", "Adsorption of tBuCOOH on the metals, nitrides and oxides that meet in selective deposition, changing the surface"], "definition": "The energy of the slab with one adsorbate, less those of the relaxed clean slab and the free adsorbate, so that a negative one means binding. It has no zero-point, thermal or spin–orbit term.", "method": "Plane-wave PAW DFT, with a dipole correction and Gaussian smearing of 0.2 eV, extrapolated to none. r²SCAN+rVV10 relaxed the slabs at a cutoff of 570 eV with a shifted 2×2 mesh, and their energies are single points with a shifted 4×4 mesh. rev-vdW-DF2 and vdW-DF2 each relaxed the lowest structure and its references again, with no search of its own (so a looser form may be lower in it) and with the slab scaled to its own lattice, at 510 eV (570 for vdW-DF2). The free adsorbate is in a box, at Γ with 0.01 eV of smearing, relaxed from a conformer that the learned potential OrbMol chose. The DFT code's cutoffs are the middle of a smooth edge, and its single points have its search for lower electronic states. The slab's runs have no spin.", "slab": "The slab was cut from the bulk crystal, with 4 atomic layers. The lowest 2 are held at the bulk's places. Its cell has 64 Cu, and one adsorbate on one side, which is 1.14 per nm².", "search": "The learned potential PET-MAD with D3 and another learned potential proposed poses from 240 starts and 48 further moves. DFT took a few steps in 10 trials, and went on to relax 4. The search was for the whole molecule, and didn't look for its reactions, whose products may lie much lower. Starts were put in contact, so a barrier may lie between the gas and a structure here.", "known_errors": "Against 16 measured energies of NH₃ and small organic molecules on Cu, Ag, Au and Pt, r²SCAN+rVV10 failed our check. It missed them by 0.22 eV on average (31% of their mean), always binding too strongly, and changes between like cases by 0.22 eV (42%). The other methods' errors in the energies were 11% in rev-vdW-DF2, 34% in vdW-DF2 and 55% in RPBE (4 cases). Against the RPA on its own structures, on Cu, Ru, Mo and TiN, r²SCAN+rVV10 bound molecules more strongly by 0.42 eV on average (44%, in 38 cases), and atoms and radicals by 0.45 eV (12%, in 17). rev-vdW-DF2 did so by 21% and 13%. In 70 random cases, two searches that were at least as thorough as this one differed by over 0.05 eV in five (by up to 1.2 eV, or about 50%), and in a sixth only one of them found a minimum with the molecule whole. So a lower structure is missed in a few per cent or more. In 25 cases, 1.3 to 2 times the area moved the energy by 0.02 eV on average (1%), and 0.19 at most. On ten metallic faces two more held layers moved CO's and O's energies by 0.06 eV on average (2%), and by 0.13 at most.", "adsorption_energy_eV": {"r²SCAN+rVV10": -0.83, "rev-vdW-DF2": -0.62, "vdW-DF2": -0.46}, "agreement": "The 3 functionals agree on the sign. They span 0.37 eV, or 45% of r²SCAN+rVV10's value.", "log10_of_the_desorption_rate_per_s": {"about": "Only an estimate, which takes the binding energy for the barrier. Its prefactor of 1e16 per second is assumed, and could be off by two or three powers of ten. Each 0.1 eV of error in the energy is about another, and r²SCAN+rVV10 mostly binds too strongly, so the true rate is probably higher, and may lie outside the range. A reaction may come first.", "150 °C": {"r²SCAN+rVV10": 6, "range_over_the_functionals": [6, 11]}, "300 °C": {"r²SCAN+rVV10": 9, "range_over_the_functionals": [9, 12]}}, "in_r²SCAN+rVV10": {"geometry": {"about": "A bond here is a distance within 0.4 Å of the sum of two covalent radii, or 0.3 Å with H.", "binding": "1 of its O is bonded to 1 Cu of the surface.", "bonds_to_the_surface": {"adsorbate O (which had bonds to 1 C) to surface Cu": {"ang": [2.07], "bond_index_ICOBI": [0.13]}}, "height_of_its_lowest_O_over_the_outermost_Cu_ang": 2.12, "its_most_changed_bonds_free_and_adsorbed_ang": {"C–O": [[1.357, 1.322], [1.205, 1.229]], "O–H": [[0.968, 0.989]]}, "largest_move_in_the_slab_but_for_H_ang": {"Cu": 0.1}, "shortest_distance_to_its_periodic_images_ang": 5.78}, "parts_of_the_energy_eV": {"straining_the_slab": 0.04, "straining_the_adsorbate": 0.08, "between_its_periodic_images_without_the_slab": -0.01, "joining_the_two_in_those_shapes": -0.94}, "rVV10's_term_within_the_whole_eV": -0.4, "bader_charges_e": {"net_on_the_adsorbate's_atoms": -0.04, "at_its_closest_bonds_before_and_after": {"adsorbate O (which had bonds to 1 C)": [-1.23, -1.25], "surface Cu": [-0.03, 0.18]}}, "dipole_of_the_free_adsorbate_debye": 1.76, "work_function_clean_and_covered_eV": [4.93, 3.89], "d_band_centre_of_the_clean_site_from_the_fermi_level_eV": {"Cu": -2.6}, "structure": {"about": "In Å, from the slab's nearest atom, with z along the outward normal.", "cell_ang": [[10.07, 0.0, 0.0], [-5.035, 8.721, 0.0], [0.0, 0.0, 27.0]], "adsorbate": ["C -2.99 0.50 3.76", "C -1.58 -0.03 4.05", "C -1.60 -1.56 4.08", "C -1.07 0.54 5.38", "C -0.71 0.43 2.91", "O -0.32 -0.32 2.02", "O -0.46 1.73 2.90", "H -3.36 0.13 2.80", "H -3.01 1.60 3.73", "H -3.67 0.16 4.54", "H -2.24 -1.89 4.90", "H -1.99 -1.97 3.15", "H -0.60 -1.97 4.24", "H -1.06 1.63 5.37", "H -1.71 0.20 6.19", "H -0.05 0.19 5.59", "H -0.02 1.98 2.06"], "nearest_atoms_of_the_slab": ["Cu 0.00 0.00 0.00", "Cu 1.25 2.19 -0.12", "Cu -1.28 2.19 -0.13", "Cu -1.29 -2.21 -0.12", "Cu -2.56 -0.01 -0.13", "Cu -0.01 4.35 -0.09", "Cu 1.27 -2.21 -0.12", "Cu -5.05 -0.01 -0.10", "Cu 2.53 -0.01 -0.11", "Cu -3.79 2.17 -0.10", "Cu -3.79 -2.19 -0.10"]}}, "as_the_other_functionals_relaxed_it": {"rev-vdW-DF2": {"lattice_longer_by_percent": 1.3, "bond_from_its_O_to_Cu_ang": 2.11}, "vdW-DF2": {"lattice_longer_by_percent": 5.4, "bond_from_its_O_to_Cu_ang": 2.37}}, "orbital_levels_from_the_vacuum_eV": {"about": "An empty level within 1.2 eV of the vacuum is left out.", "r²SCAN+rVV10": {"free_adsorbate": {"highest_filled": -6.61}}}, "runs_below": "They are those on the slab with its adsorbate, and any that ran out of memory. The references' had like inputs, and are left out with their warnings. The first steps were stopped after six on purpose, which the DFT code can call a failure.", "run_times": ["relaxations with a learned potential, and not DFT (81 atoms): 28 s on one shared H100.", "search for poses with the learned potential PET-MAD-S 1.6.0 and D3 (81 atoms): 1,325 s on 16 vCPUs (AMD EPYC).", "r²SCAN+rVV10 first steps from several poses in the DFT code, 3 runs (81 atoms): 538 to 1,053 s each on 8 vCPUs (AMD EPYC).", "r²SCAN+rVV10 relaxation, 4 runs (81 atoms): 111 to 882 s each on 8 vCPUs (AMD EPYC).", "r²SCAN+rVV10 single point (81 atoms): 590 s on 16 vCPUs (AMD EPYC).", "rev-vdW-DF2 relaxation (81 atoms): 543 s on 8 vCPUs (AMD EPYC).", "rev-vdW-DF2 single point (81 atoms): 86 s on 16 vCPUs (AMD EPYC).", "vdW-DF2 relaxation (81 atoms): 469 s on 8 vCPUs (AMD EPYC).", "vdW-DF2 single point (81 atoms): 114 s on 16 vCPUs (AMD EPYC)."]}